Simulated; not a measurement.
{"formula": "In3AlSb4", "space_group": "P-43m", "property": "vacancy", "of": {"defect": "Sb vacancy", "charge": 0}, "method": {"name": "r²SCAN+rVV10 supercell, relaxed in a fixed cell", "program": "dft", "known_error": "In 25 pure metals the vacancy's energy was 0.3 eV from the measured one on average and up to 1.1 eV off, and five vacancies other than O's in compounds with a gap were 0.2 to 1.1 eV too low; no alloy or metallic compound was checked, and of magnetic compounds only two oxides, whose O vacancies were 0.3 and 0.9 eV too high."}, "notes": ["It is in a supercell of 64 atoms that repeats every 12.9 Å.", "In the compound the chemical potential of Sb is at most its element's, and wherever it is lower, the vacancy costs less by as much.", "Only the neutral defect was calculated, though in a crystal with a gap a charged one may cost less.", "The values leave out spin–orbit coupling.", "The remaining notes are on the crystal's structure and ground state.", "Without spin–orbit coupling, a narrow gap in r²SCAN+rVV10 of a compound of Sb, Te, Hg or Tl can be too wide as well as too narrow.", "With spin–orbit coupling a gap in r²SCAN+rVV10 is usually too narrow, so it needn't be nearer the real one than the gap without."], "values": {"formation_energy_with_its_atom_put_in_its_element_eV": 2.92, "the_same_with_no_atom_moved_eV": 3.64, "element_as": "rhombohedral Sb (space group R-3m)", "change_of_net_moment_muB": null}, "structure": {"cell": {"a": 6.427}, "sites": [["In", "3c", 0, 0.5, 0.5], ["Al", "1a", 0, 0, 0], ["Sb", "4e", 0.2415, 0.2415, 0.2415]], "relaxed_in": "r²SCAN+rVV10", "starting_structure": "an ordered model of a disordered alloy, made by putting other elements into a structure from the Materials Project or the Crystallography Open Database and relaxing it with the learned potential PET-OMat"}, "ground_state": {"method": "r²SCAN+rVV10", "program": "dft", "energy_above_hull_meV_per_atom": 6, "magnetic_order": "none"}, "notes_on_the_results": {"notes": ["Relaxing moves the nearest atoms: 1 Al by 0.49 Å outwards; 3 In by 0.60 Å inwards on average. The distances that shorten by 0.4 Å or more, to under 3.6 Å, are 3 In–In from 4.54 to 3.45 Å.", "It has a moment of 0.79 μB. This cell's electrons don't divide between the spins in whole numbers, as a lone defect's would, so its moment is unsure. The crystal's gap in r²SCAN+rVV10 is 0.59 eV, and the vacancy leaves 1.0 electrons in it, about 0.3 eV above the valence band (from 0.3 to 0.8 eV in this cell). Its empty levels lie down to about 0.1 eV under the conduction band.", "The final run's finer k-points raised the vacancy's energy by 0.25 eV, which is included. A learned potential (PET-OMat) gave DFT its first guess, and found no other low minimum by pushing the atoms around this vacancy. From the undistorted crystal, DFT reached the same energy.", "The remaining notes are on the crystal's structure and ground state.", "Another structure of this formula, one built by analogy with a form of In₃GaSb₄, in space group I-42m, lies 5 meV per atom below the crystal."]}, "run_times": {"this_property": ["The learned potential PET-OMat, relaxations of a supercell with a vacancy (63 atoms, 1 defect position): 53 s on 16 vCPUs (AMD EPYC).", "r²SCAN+rVV10 relaxation in a fixed cell, 5 runs (4 k-points): from 25 s (64 atoms, 4 steps) to 41 s (63 atoms, 8 steps) on 16 vCPUs (AMD EPYC), summing to 2.7 min.", "r²SCAN+rVV10 single point, 6 runs (63 atoms, spin-polarised): from 28 s (4 k-points) to 2.1 min (3×3×3 k-mesh) on 16 vCPUs (AMD EPYC), summing to 5.0 min.", "r²SCAN+rVV10 single point, 2 runs (8 atoms): 8 s (32 k-points) and 13 s (6×6×6 k-mesh) on 4 vCPUs (AMD EPYC).", "Together these used 2.3 vCPU-hours.", "Its runs, timed or not, include those on the perfect crystal, but not any shared ones behind its element's energy."]}}